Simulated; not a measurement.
{"formula": "Ni3Ge2", "space_group": "Cmcm", "property": "optical response and colour of a metal", "method": {"name": "r²SCAN", "program": "dft", "known_error": "In our tests on 21 metals, its reflectance near 633 nm missed the measured one by 4 percentage points in the median, but by 19 to 28 in copper, TiN and AuAl₂, and in an earlier test by 38 in VN."}, "notes": ["The spectrum is that of independent particles, without local fields or spin–orbit coupling. The free electrons' damping isn't calculated, but taken as 0.1 eV. The transitions between bands are smeared by 0.1 eV, and their lifetimes, which would smooth peaks and dips, are left out.", "A reflectance is a flat surface's at normal incidence, and the colour is that of its mirror reflection in daylight. They and ε are means over polarisations. The film is free-standing and has that mean ε, and the sunlight is AM1.5G. The sphere is far smaller than the wavelength, and a value for a range is a mean over photon energy.", "The lowest plasmon is taken as the first energy at which ε₁ rises through zero with an ε₂ under 2, or under 5 if that zero is sharp. The strongest peak of energy loss can lie far higher. Over 8 eV ε₁ often grazes zero, so the plasmon can be many eV wide, and another zero could have counted. Its energy hasn't been tested against measurement."], "caution": "The crystal's structure or ground state is in some doubt; see the notes after the results.", "values": {"unscreened_plasma_energy_of_free_electrons_eV": 5.38, "least_unscreened_plasma_energy_over_polarisations_eV": 4.36, "polarisation_of_plasmon_and_onset": "along a", "lowest_plasmon_eV": 18.86, "interband_onset_eV": null, "reflectance_percent": {"450 nm": 50, "550 nm": 53, "633 nm": 55, "650 nm": 55}, "permittivity_at_633_nm": {"ε1": -0.53, "ε2": 20}, "interband_ε2": {"0.5 eV": 24, "0.75 eV": 26, "1 eV": 24, "1.25 eV": 21, "1.5 eV": 22, "2 eV": 19, "3 eV": 13, "5 eV": 12}, "plasmonic_quality_−ε1/ε2_at_633_nm": 0.03, "colour_CIELAB": {"L*": 78, "a*": 0, "b*": 3, "C*": 3}, "sunlight_absorbed_by_an_opaque_piece_percent": 41, "daylight_through_a_10_nm_film_percent": 24, "width_of_hyperbolic_range_eV": 0.0, "absorption_of_a_small_sphere_in_water_um2_per_um3": {"400 to 700 nm": 16, "700 to 1350 nm": 5.4}, "mean_interband_ε2_from_800_to_2500_nm": 24}, "structure": {"cell": {"a": 3.237, "b": 11.33, "c": 6.972}, "sites": [["Ni", "4c", 0, 0.4699, 0.25], ["Ni", "8f", 0, 0.3422, 0.5574], ["Ge", "4a", 0, 0, 0], ["Ge", "4c", 0, 0.2572, 0.25]], "relaxed_in": "r²SCAN", "starting_structure": "a calculated one from the Open Quantum Materials Database"}, "ground_state": {"method": "r²SCAN", "program": "dft", "energy_above_hull_meV_per_atom": 44, "magnetic_order": "none"}, "notes_on_the_results": {"notes": ["The free electrons' plasma energy is 5.38 eV (6.9 along a, 4.6 along b and 4.4 along c). The plasmon is given for light polarised along a, where the crystal conducts best. That polarisation's ε₁ first rises through zero at 3.32 eV, but with an ε₂ of 11 that is too damped to count as a plasmon. The lowest zero that is sharp, or has little loss, is the plasmon at 18.86 eV.", "For light polarised along a, the ε₂ of the transitions between bands is already over 1 at 0.3 eV, the lowest energy that is looked at, so no onset is given. A clear window, in which it stays under 1 just above the plasmon, is looked for only where the plasmon lies under 5 eV.", "At 633 nm, by axis, ε is −5.1 + 17i along a, 2.5 + 22i along b and 1.0 + 20i along c. Depending on the polarisation, it reflects 58% along a, 54% along b and 53% along c, a contrast of 5 points.", "The absorption of a small sphere of it in water has no strong, clear peak between 0.5 and 5 eV, but rises to 46 μm² per μm³ by 5 eV. The sphere's plasmon needs ε₁ near −3.5 and a small ε₂.", "From 0.79 eV to 3.35 eV, ε₁ is negative for one polarisation and positive for another, and that is the widest of several such stretches. But to count as hyperbolic it has to be larger in size than ε₂ in both, and no such range is 0.05 eV wide. Within that stretch it comes nearest at 1.48 eV, where ε is −11 + 19i along a, 7.1 + 21i along b and 3.0 + 28i along c.", "The remaining notes are on the crystal's structure and ground state.", "The crystal lies 44 meV per atom above another structure of this formula, one built by analogy with a form of Ni₃Sn₂, in space group Pnma."]}, "run_times": {"this_property": ["r²SCAN single point with independent-particle optics (10 atoms, 540 k-points, 270-point k-mesh for the optics, 156 bands, k·p interpolation between the k-points): 2.2 min on 4 vCPUs (AMD EPYC)."]}}